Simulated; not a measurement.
{"series": "Ions by the loss of allyl from Ru(allyl)(CO)3X, in the gas", "what_changes": "the ligand X", "about": "These values are gathered from the members' own records, and the series may have further members that aren't given here. A pair of members is compared in the methods that have both. The methods disagree on it if two put it in opposite orders, each by more than any stated margin, and it's otherwise too close to tell if one is within that margin. Signs are counted likewise. A percentage is null where the mean size is within the margin. Agreement between methods doesn't show that they're right.", "quantities": [{"quantity": "the threshold at 0 K of dissociative attachment, with the electron on what is lost, in eV", "methods_and_checks": ["A threshold is the least energy that an electron has to bring for the parts at rest, with no barrier or resonance calculated, and a negative one means that the step gives out energy. Single points in PySCF, in a triple-zeta basis with diffuse functions (quadruple zeta for CCSD(T)), on ωB97X-D3(BJ) structures, with a shared spin–orbit shift and, unless the value is vertical, zero-point energy. A member may never have been made. Each ion has the lowest form that any start reached. Other isomers weren't searched for, and may lie lower. Thresholds of attachment aren't checked against measurements."], "members": [{"member": "e⁻ + Ru(allyl)Cl(CO)3 → RuCl(CO)3 + allyl⁻ (X = Cl)", "ωB97M-V": 2.07, "PBE0-D3(BJ)": 2.08, "r²SCAN-D4": 2.12, "B2GP-PLYP-D3(BJ)": 2.43}, {"member": "e⁻ + Ru(allyl)Br(CO)3 → RuBr(CO)3 + allyl⁻ (X = Br)", "ωB97M-V": 2.05, "PBE0-D3(BJ)": 2.07, "r²SCAN-D4": 2.1, "B2GP-PLYP-D3(BJ)": 2.42}, {"member": "e⁻ + Ru(allyl)I(CO)3 → RuI(CO)3 + allyl⁻ (X = I)", "ωB97M-V": 2.02, "PBE0-D3(BJ)": 2.05, "r²SCAN-D4": 2.06, "B2GP-PLYP-D3(BJ)": 2.41}], "agreement": {"margin": 0.05, "all methods": {"on_each_member's_sign": {"agree": 3, "disagree": 0}, "on_each_pair's_order": {"agree": 0, "disagree": 0, "too_close_to_tell": 3}}, "PBE0-D3(BJ) against ωB97M-V": {"on_each_member's_sign": {"agree": 3, "disagree": 0}, "on_each_pair's_order": {"agree": 0, "disagree": 0, "too_close_to_tell": 3}, "mean_difference": 0.02, "mean_absolute_difference_as_percent_of_the_mean_size": 1.0, "mean_absolute_difference_in_changes_between_members_as_percent_of_their_mean_size": null}, "r²SCAN-D4 against ωB97M-V": {"on_each_member's_sign": {"agree": 3, "disagree": 0}, "on_each_pair's_order": {"agree": 0, "disagree": 0, "too_close_to_tell": 3}, "mean_difference": 0.0467, "mean_absolute_difference_as_percent_of_the_mean_size": 2.3, "mean_absolute_difference_in_changes_between_members_as_percent_of_their_mean_size": null}, "B2GP-PLYP-D3(BJ) against ωB97M-V": {"on_each_member's_sign": {"agree": 3, "disagree": 0}, "on_each_pair's_order": {"agree": 0, "disagree": 0, "too_close_to_tell": 3}, "mean_difference": 0.373, "mean_absolute_difference_as_percent_of_the_mean_size": 18.2, "mean_absolute_difference_in_changes_between_members_as_percent_of_their_mean_size": null}}}, {"quantity": "the threshold at 0 K of dissociative ionisation, in eV", "methods_and_checks": ["A threshold is the least energy that an electron has to bring for the parts at rest, with no barrier or resonance calculated, and a negative one means that the step gives out energy. Single points in PySCF, in a triple-zeta basis with diffuse functions (quadruple zeta for CCSD(T)), on ωB97X-D3(BJ) structures, with a shared spin–orbit shift and, unless the value is vertical, zero-point energy. A member may never have been made. Each ion has the lowest form that any start reached. Other isomers weren't searched for, and may lie lower. The check that follows covers only the members that are marked as within it. On 16 measured thresholds of dissociative ionisation (of halomethanes, three hydrides and three carbonyls), ωB97M-V is off by a mean of 0.25 eV (2.1%), which passes the limit of 3% that was set beforehand, as do its trends."], "members": [{"member": "e⁻ + Ru(allyl)Cl(CO)3 → RuCl(CO)3⁺ + allyl + 2 e⁻ (X = Cl)", "ωB97M-V": 10.62, "PBE0-D3(BJ)": 10.51, "r²SCAN-D4": 10.41, "B2GP-PLYP-D3(BJ)": 10.94}, {"member": "e⁻ + Ru(allyl)Br(CO)3 → RuBr(CO)3⁺ + allyl + 2 e⁻ (X = Br)", "ωB97M-V": 10.56, "PBE0-D3(BJ)": 10.44, "r²SCAN-D4": 10.32, "B2GP-PLYP-D3(BJ)": 10.84}, {"member": "e⁻ + Ru(allyl)I(CO)3 → RuI(CO)3⁺ + allyl + 2 e⁻ (X = I)", "ωB97M-V": 10.47, "PBE0-D3(BJ)": 10.31, "r²SCAN-D4": 10.15, "B2GP-PLYP-D3(BJ)": 10.66}], "agreement": {"margin": 0.05, "all methods": {"on_each_member's_sign": {"agree": 3, "disagree": 0}, "on_each_pair's_order": {"agree": 3, "disagree": 0}}, "PBE0-D3(BJ) against ωB97M-V": {"on_each_member's_sign": {"agree": 3, "disagree": 0}, "on_each_pair's_order": {"agree": 3, "disagree": 0}, "mean_difference": -0.13, "mean_absolute_difference_as_percent_of_the_mean_size": 1.2, "mean_absolute_difference_in_changes_between_members_as_percent_of_their_mean_size": 33.3}, "r²SCAN-D4 against ωB97M-V": {"on_each_member's_sign": {"agree": 3, "disagree": 0}, "on_each_pair's_order": {"agree": 3, "disagree": 0}, "mean_difference": -0.257, "mean_absolute_difference_as_percent_of_the_mean_size": 2.4, "mean_absolute_difference_in_changes_between_members_as_percent_of_their_mean_size": 73.3}, "B2GP-PLYP-D3(BJ) against ωB97M-V": {"on_each_member's_sign": {"agree": 3, "disagree": 0}, "on_each_pair's_order": {"agree": 3, "disagree": 0}, "mean_difference": 0.263, "mean_absolute_difference_as_percent_of_the_mean_size": 2.5, "mean_absolute_difference_in_changes_between_members_as_percent_of_their_mean_size": 86.7}}}, {"quantity": "the threshold at 0 K of dissociative attachment, with the electron on what remains, in eV", "methods_and_checks": ["A threshold is the least energy that an electron has to bring for the parts at rest, with no barrier or resonance calculated, and a negative one means that the step gives out energy. Single points in PySCF, in a triple-zeta basis with diffuse functions (quadruple zeta for CCSD(T)), on ωB97X-D3(BJ) structures, with a shared spin–orbit shift and, unless the value is vertical, zero-point energy. A member may never have been made. Each ion has the lowest form that any start reached. Other isomers weren't searched for, and may lie lower. Thresholds of attachment aren't checked against measurements."], "members": [{"member": "e⁻ + Ru(allyl)Cl(CO)3 → RuCl(CO)3⁻ + allyl (X = Cl)", "ωB97M-V": 0.0, "PBE0-D3(BJ)": -0.3, "r²SCAN-D4": -0.52, "B2GP-PLYP-D3(BJ)": -0.34}, {"member": "e⁻ + Ru(allyl)Br(CO)3 → RuBr(CO)3⁻ + allyl (X = Br)", "ωB97M-V": -0.05, "PBE0-D3(BJ)": -0.33, "r²SCAN-D4": -0.56, "B2GP-PLYP-D3(BJ)": -0.37}, {"member": "e⁻ + Ru(allyl)I(CO)3 → RuI(CO)3⁻ + allyl (X = I)", "ωB97M-V": -0.13, "PBE0-D3(BJ)": -0.39, "r²SCAN-D4": -0.62, "B2GP-PLYP-D3(BJ)": -0.41}], "agreement": {"margin": 0.05, "all methods": {"on_each_member's_sign": {"agree": 1, "disagree": 0, "too_close_to_tell": 2}, "on_each_pair's_order": {"agree": 1, "disagree": 0, "too_close_to_tell": 2}}, "PBE0-D3(BJ) against ωB97M-V": {"on_each_member's_sign": {"agree": 1, "disagree": 0, "too_close_to_tell": 2}, "on_each_pair's_order": {"agree": 2, "disagree": 0, "too_close_to_tell": 1}, "mean_difference": -0.28, "mean_absolute_difference_as_percent_of_the_mean_size": 466.7, "mean_absolute_difference_in_changes_between_members_as_percent_of_their_mean_size": 30.8}, "r²SCAN-D4 against ωB97M-V": {"on_each_member's_sign": {"agree": 1, "disagree": 0, "too_close_to_tell": 2}, "on_each_pair's_order": {"agree": 2, "disagree": 0, "too_close_to_tell": 1}, "mean_difference": -0.507, "mean_absolute_difference_as_percent_of_the_mean_size": 844.4, "mean_absolute_difference_in_changes_between_members_as_percent_of_their_mean_size": 23.1}, "B2GP-PLYP-D3(BJ) against ωB97M-V": {"on_each_member's_sign": {"agree": 1, "disagree": 0, "too_close_to_tell": 2}, "on_each_pair's_order": {"agree": 1, "disagree": 0, "too_close_to_tell": 2}, "mean_difference": -0.313, "mean_absolute_difference_as_percent_of_the_mean_size": 522.2, "mean_absolute_difference_in_changes_between_members_as_percent_of_their_mean_size": 46.2}}}]}